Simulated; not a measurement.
{"fragment": "CH2CNHCH2", "formula": "C3H5N", "face": "CoSi(100)", "about": "Part of a network of reactions for the thermal atomic layer deposition of CoSi on itself. The slab was cut from the crystal at rev-vdW-DF2's lattice (a = 4.419 Å), and is 7.5 Å thick, with its lowest 50% of atoms held and Co and Si outermost. In rev-vdW-DF2 it had the lowest surface energy, by only 1 to 3%, of 29 endings of 6 low-index faces that aren't polar, each in its smallest cell, at chemical potentials midway between those of the film's equilibria with its two neighbouring solids. In rev-vdW-DF2's tests of this slab with Cl, CO and an adatom, a finer k-mesh than the energies' moved an energy of adsorption by up to 0.008 eV (0.5%), a wider cell (where the site was the same) by 0.005 eV (0.3%), and more held layers by 0.01 eV (0.7%), where the percentages are of those energies' mean size. The clean slab has no moment in rev-vdW-DF2, but r²SCAN+rVV10 has a magnetic state that is 20 meV an atom lower, which isn't used.", "method": "Plane-wave PAW DFT. rev-vdW-DF2 made the structures and vibrations, from starts that learned potentials proposed, and r²SCAN+rVV10, optB88-vdW and RPBE are single points on those structures. optB88-vdW is close kin to rev-vdW-DF2, so their agreement shows little, and RPBE has no dispersion, so it binds large fragments too weakly. A star marks what is adsorbed. Each fragment is alone in its cell on a clean face, where a film that grows is crowded and rough. Energies are electronic, with no zero-point energy unless they say so. The slab is Co48Si48, with its lowest 48 atoms held, in a cell of 1.17 nm² by 25 Å, with a dipole correction. Its k-mesh is 2×2 shifted for structures and 3×3 for energies, which are extrapolated from a Gaussian smearing of 0.2 eV. Each energy had a search for lower electronic states. rev-vdW-DF2's also tested for a magnet, and the other methods have spin only where it found one. Free molecules and solids were relaxed in rev-vdW-DF2 too, in cells and meshes of their own, and each method has one cutoff for them and the slab. Atoms count as bonded within 1.22 times the sum of their covalent radii plus 0.1 Å, and hollows of different stacking aren't told apart. Wavenumbers are with the slab held still, so by the reduced mass the stretch of a bond to one of its atoms is too low, by up to about half where that atom is much the lighter.", "search": "The learned potential PET-MAD relaxed 112 starts, which were made by docking it at random sites. It then tried 64 changes to the lowest. Another learned potential relaxed 144 more starts. DFT relaxed 5 of the proposed structures.", "known_errors": ["Against 9 binding energies of H, O and small molecules on Ru, Rh and Ir, derived from measurements, the mean absolute error was 0.33 eV (29% of the mean size) in rev-vdW-DF2, 0.49 (43%) in r²SCAN+rVV10, 0.33 (29%) in optB88-vdW and 0.29 (25%) in RPBE. In rev-vdW-DF2, all of them were too strong. RPBE's error is mostly that of NH₃ and two alkanes, which it binds too weakly or not at all. In rev-vdW-DF2, 7 differences between them of over 0.2 eV (0.61 on average) were 25% off, and 100% had the right sign. So rev-vdW-DF2 missed our pass mark (0.2 eV and 25%, with differences under 50% off and 85% right in sign). Trends between faces are barely tested. No measured case had a halogen, a precursor or a large ligand, or was on Mo or a compound.", "A random 75 early fragments were searched again, about three times as hard and from another seed. In rev-vdW-DF2 that found a state over 0.1 eV lower (3% of a mean formation energy) in 6 of them, by at most 0.8 eV. The larger ones among them had had about 50 to 65 starts on PET-MAD, where later ones have 112."], "formation_energy_eV": {"reaction": "3 CH4(g) + NH3(g) → CH2CNHCH2* + 5 H2(g)", "rev-vdW-DF2": 3.09, "r²SCAN+rVV10": 3.43, "optB88-vdW": 3.07, "RPBE": 4.43, "range": "1.36 eV, 39% of their mean size (0.36 eV without RPBE)", "signs": "agree"}, "in_rev-vdW-DF2": {"bonded": "C to 1 Si (×2); C to 1 Co", "bonds_to_the_slab_Å": {"C1–Si(s)": [1.96], "C4–Co(s)": [1.87], "C7–Si(s)": [1.95]}, "own_bonds_Å": {"C1–H2": 1.11, "C1–H3": 1.1, "C1–C4": 1.49, "C4–N5": 1.33, "N5–H6": 1.02, "N5–C7": 1.46, "C7–H8": 1.1, "C7–H9": 1.1}, "bader_charge_e": -1.12, "bader_charges_e": {"C1": -0.57, "H2": 0.01, "H3": 0.04, "C4": 0.35, "N5": -1.13, "H6": 0.38, "C7": -0.25, "H8": 0.02, "H9": 0.03}, "work_function_eV": {"clean": 4.79, "with_it": 4.04}, "d_band_centre_of_the_bonded_atoms_when_clean_eV": -1.05, "largest_move_of_a_slab_atom_Å": 0.19, "poses_and_their_eV_above_it_on_the_structures_mesh": [["C to 1 Si (×2); C to 1 Co", 0.0], ["C to 1 Co (×2); C to 1 Co and 1 Si", 0.13], ["C to 1 Co (×2); C to 1 Si", 0.13], ["C to 1 Co (×2); C to 1 Si", 0.22]], "structure_Å": "C1 0.00 0.00 2.03; H2 -0.48 -0.79 2.64; H3 0.93 0.34 2.51; C4 -0.87 1.16 1.67; N5 -1.91 1.46 2.44; H6 -2.06 0.94 3.30; C7 -2.89 2.47 2.06; H8 -2.70 3.41 2.61; H9 -3.90 2.12 2.29; Si(s) 0.50 -0.41 0.17; Co(s) -0.54 1.76 -0.07; Si(s) -2.65 2.81 0.15"}, "run_times": ["a search for a fragment's poses with the learned potential PET-MAD (105 atoms): 710 s on 16 vCPUs (AMD EPYC).", "relaxations with a learned potential, and not DFT (105 atoms): 27 s on one shared H100.", "rev-vdW-DF2 relaxation of a slab, 6 runs (96 to 105 atoms): 26 to 393 s each on 16 vCPUs (AMD EPYC, Intel Xeon).", "rev-vdW-DF2 single point on a slab, with a search for lower electronic states, 3 runs (96 to 105 atoms): 18 to 562 s each on 16 vCPUs (AMD EPYC).", "r²SCAN+rVV10 single point on a slab, with a search for lower electronic states, 2 runs (96 to 105 atoms): 173 to 192 s each on 16 vCPUs (AMD EPYC).", "optB88-vdW single point on a slab, with a search for lower electronic states, 2 runs (96 to 105 atoms): 42 to 67 s each on 16 vCPUs (AMD EPYC).", "RPBE single point on a slab, with a search for lower electronic states, 2 runs (96 to 105 atoms): 36 to 53 s each on 16 vCPUs (AMD EPYC).", "rev-vdW-DF2 force constants of an adsorbate by finite differences in the DFT code, 2 runs (105 atoms): 438 to 1,253 s each on 16 vCPUs (AMD EPYC, Intel Xeon)."]}